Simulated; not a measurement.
{"formula": "LiBi2Cl7", "space_group": "P-1", "property": "refractive index and optical absorption", "method": {"name": "r²SCAN with spin–orbit coupling, by independent particles, with the shift that would give HSE06's gap without the coupling, and without excitons, local fields or phonons", "program": "dft", "known_error": "In our tests it missed 15 measured gaps of compounds of Tl, Pb or Bi by 0.4 eV on average, mostly too low, and eight refractive indices were 4% too high."}, "notes": ["Each transition is smeared by 0.1 eV, which limits how well an onset is placed.", "The remaining notes are on the crystal's structure and ground state.", "Without spin–orbit coupling, the gap in r²SCAN+rVV10 of a compound of Pb, Bi or Po can be far wider than the real one, as it is in PbTe and Bi₂Te₃.", "With spin–orbit coupling a gap in r²SCAN+rVV10 is usually too narrow, so it needn't be nearer the real one than the gap without."], "structure": {"cell": {"a": 7.081, "b": 8.301, "c": 10.635, "alpha": 74.56, "beta": 71.06, "gamma": 74.08}, "sites": [["Li", "2i", 0.1777, 0.39, 0.3838], ["Bi", "2i", 0.0851, 0.2523, 0.9614], ["Bi", "2i", 0.1925, 0.8736, 0.3281], ["Cl", "2i", 0.1227, 0.9676, 0.8385], ["Cl", "2i", 0.1824, 0.5929, 0.5212], ["Cl", "2i", 0.1957, 0.5623, 0.8681], ["Cl", "2i", 0.2177, 0.6231, 0.1845], ["Cl", "2i", 0.2288, 0.0719, 0.4817], ["Cl", "2i", 0.338, 0.1542, 0.1174], ["Cl", "2i", 0.4235, 0.2389, 0.7075]], "relaxed_in": "r²SCAN+rVV10", "starting_structure": "a calculated one from the Open Quantum Materials Database"}, "values": {"refractive_index_at_long_wavelengths": 2.08, "electronic_permittivity": 4.32, "refractive_index_at_589_nm": 2.19, "refractive_index_at_589_nm_by_polarisation": {"at 29° from a": 2.15, "at 41° from c": 2.19, "at 14° from b": 2.23}, "birefringence_at_long_wavelengths": 0.063, "birefringence_at_589_nm": 0.078, "abbe_number": 12, "onset_of_direct_absorption_at_1_per_μm_eV": 3.51, "onset_above_band_gap_eV": 0.21, "onset_of_direct_absorption_at_10_per_μm_eV": 3.6, "direct_absorption_at_589_nm_per_μm": 0, "efficiency_of_an_ideal_solar_cell_0.5_μm_thick_by_direct_absorption_percent": 1.2}, "ground_state": {"method": "r²SCAN+rVV10", "program": "dft", "energy_above_hull_meV_per_atom": 46, "magnetic_order": "none"}, "notes_on_the_results": {"notes": ["Every transition is moved up by 0.57 eV, which without the coupling would make the least direct gap 4.46 eV, as in HSE06. The coupling narrows r²SCAN's least direct gap by 0.95 eV, to 2.94 eV, which the shift makes 3.51 eV. It narrows r²SCAN's band gap by 0.83 eV, and the same change turns the 4.13 eV in HSE06 into 3.30 eV.", "Up to 11 eV, the mean ε₂, smoothed by 0.1 eV, has peaks of 4.8 at 4.6 eV and 5.3 at 6.9 eV.", "Without the coupling, by the same functional and shift, absorption would reach 1 per μm at 4.46 eV, which is 0.33 eV above its band gap of 4.13 eV; the index at 589 nm would be 2.10; the Abbe number would be 18.8; a film's efficiency would be 0.0%."]}, "run_times": {"this_property": ["r²SCAN single point, 2 runs (20 atoms): 16 s (18 k-points) and 31 s (72 k-points) on 4 vCPUs (Intel Xeon 6975P-C).", "r²SCAN single point with band energies (20 atoms, 18 k-points, bands at 94 k-points): 27 s on 16 vCPUs (Intel Xeon).", "r²SCAN single point with band energies, 2 runs (20 atoms, 18 k-points): 42 s (bands at 45 k-points) and 46 s (bands at 59 k-points) on 4 vCPUs (Intel Xeon 6975P-C).", "HSE06 single point with band energies (20 atoms, 12 k-points, bands at 8 k-points): 17 s on 16 vCPUs (AMD EPYC 9R45).", "r²SCAN+SOC single point with band energies (20 atoms, 18 k-points, with a search for the band edges over many further k-points): 26 s on 16 vCPUs (Intel Xeon 6975P-C).", "r²SCAN+SOC single point with independent-particle optics (20 atoms, 24 k-points, 192-point k-mesh for the optics, 362 bands): 7.2 min on 16 vCPUs (AMD EPYC).", "r²SCAN single point with independent-particle optics, 2 runs (20 atoms, 181 bands): 25 s (36 k-points, k·p interpolation between the k-points) and 45 s (24 k-points, 192-point k-mesh for the optics) on 16 vCPUs (AMD EPYC).", "Together these used 2.7 vCPU-hours."]}}